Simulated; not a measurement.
{"formula": "YSc3Pd2", "space_group": "Pmc2_1", "property": "electric field gradients and quadrupole couplings", "method": {"name": "r²SCAN", "program": "our DFT code", "known_error": "In our tests on 74 crystals, 83 quadrupole couplings of various elements lay typically 10% from the measured ones, and within 25% four times in five, though small ones can be far off."}, "notes": ["The gradients are for atoms at rest. Vzz is the tensor's principal value of largest size. A coupling is the size of eQVzz/h, for the isotope's tabulated quadrupole moment Q (Stone, IAEA, INDC(NDS)-0833, 2021). A site's number counts its element's sites in the structure's order."], "caution": "Some of these results are doubtful; see the notes after them.", "values": {"sites": {"Y": {"Vzz_1e21_V_per_m2": 1.04, "asymmetry": 0.21}, "Sc1": {"Vzz_1e21_V_per_m2": 1.31, "asymmetry": 0.55, "Vzz_axis": "towards a neighbouring Pd", "isotope": "45Sc", "quadrupole_coupling_size_MHz": 6.96, "highest_NQR_line_MHz": 1.45}, "Sc2": {"Vzz_1e21_V_per_m2": 1.34, "asymmetry": 0.72, "Vzz_axis": "along c (towards a neighbouring Pd)", "isotope": "45Sc", "quadrupole_coupling_size_MHz": 7.15, "highest_NQR_line_MHz": 1.45}, "Sc3": {"Vzz_1e21_V_per_m2": -1.26, "asymmetry": 0.08, "Vzz_axis": "at 44° to its shortest bond (to Pd)", "isotope": "45Sc", "quadrupole_coupling_size_MHz": 6.7, "highest_NQR_line_MHz": 1.43}, "Pd1": {"Vzz_1e21_V_per_m2": 8.11, "asymmetry": 0.77, "isotope": "105Pd", "quadrupole_coupling_size_MHz": 129, "highest_NQR_line_MHz": 35.6}, "Pd2": {"Vzz_1e21_V_per_m2": 9.27, "asymmetry": 0.3, "isotope": "105Pd", "quadrupole_coupling_size_MHz": 148, "highest_NQR_line_MHz": 43.6}}}, "structure": {"cell": {"a": 4.626, "b": 8.341, "c": 6.75}, "sites": [["Y", "2a", 0, 0.0741, 0], ["Sc", "2a", 0, 0.3363, 0.3706], ["Sc", "2b", 0.5, 0.183, 0.6576], ["Sc", "2b", 0.5, 0.4279, 0.0341], ["Pd", "2a", 0, 0.3505, 0.766], ["Pd", "2b", 0.5, 0.1588, 0.2647]], "relaxed_in": "r²SCAN", "starting_structure": "a calculated one from the Alexandria database"}, "ground_state": {"method": "r²SCAN", "program": "our DFT code", "energy_above_hull_meV_per_atom": 17, "magnetic_order": "none"}, "notes_on_the_results": {"notes": ["The gradient at Pd1 and Pd2 is what is left of large parts that cancel. In our repeats of gradients over 0.3 × 10²¹ V/m² that passed our other checks, our DFT code's and VASP's sizes differed by over a quarter at 3 of 36 sites of Pd and 12 of 55 of Pt.", "At Y, Pd1 and Pd2, a coarser mesh of k-points may change the gradient by up to a quarter, or by 0.04 × 10²¹ V/m² where it is small."]}, "run_times": {"this_property": ["Our DFT code, r²SCAN single point with electric field gradients, 2 runs (12 atoms): 17 s (360 k-points) and 36 s (700 k-points) on 16 vCPUs (AMD EPYC)."]}}